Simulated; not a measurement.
{"formula": "Y2RuAl3", "space_group": "P6_3/mmc", "property": "Bader charges", "method": {"name": "r²SCAN, with Bader's analysis of the density", "program": "our DFT code", "known_error": "In our tests on over 100 crystals, our DFT code's and VASP's mean charges of an element differed by 0.01 e in the median, and by about 0.3 e at most, in perchlorates, where our DFT code's match a calculation with all the electrons."}, "notes": ["A Bader charge is not an oxidation state: in a salt it's usually smaller, and in an alloy it also counts how the atoms share the space.", "Our own script averages the atoms' charges, and gives any maximum of the density on a bond between two like atoms of a non-metal or metalloid to those atoms.", "Electrons between the atoms, as in an electride, count as an atom's unless the density has a maximum there."], "values": {"mean_charges_e": {"Y": 1.5, "Ru": -3.21, "Al": 0.07}, "mean_basin_volumes_Å3": {"Y": 16.1, "Ru": 31.9, "Al": 17.0}}, "structure": {"cell": {"a": 5.502, "c": 8.778}, "sites": [["Y", "4f", "1/3", "2/3", 0.0541], ["Ru", "2a", 0, 0, 0], ["Al", "6h", 0.8384, 0.6768, 0.25]], "relaxed_in": "r²SCAN", "starting_structure": "a calculated one from the Alexandria database"}, "ground_state": {"method": "r²SCAN", "program": "our DFT code", "energy_above_hull_meV_per_atom": 0, "magnetic_order": "none"}, "run_times": {"this_property": ["Our DFT code, r²SCAN single point with Bader charges (12 atoms, 486 k-points): 27 s on 4 vCPUs (AMD EPYC)."]}}